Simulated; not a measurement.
{"formula": "Rb2BaPbSb2", "space_group": "Pmc2_1", "property": "relaxed structure and formation energy", "method": {"name": "r²SCAN+rVV10", "program": "dft"}, "notes": ["A learned potential took the relaxation's first steps, and DFT finished it. No distortion of lower symmetry was looked for, except any that an order of spins or orbitals brings, so the crystal may be unstable against one.", "The values with spin–orbit coupling rest on a further run, with no atom moved. All the others leave it out.", "The hull is built from a list of measured and predicted phases of these elements, in the same method. Most of those were relaxed by a learned potential and then loosely by DFT, which in a few left the potential's cell as it was.", "Without spin–orbit coupling, which lowers free atoms of Tl, Pb, Bi and Po, the cohesive energy is too high.", "A label such as Rb1 counts that element's sites, in the structure's order.", "The formation energy is relative to bcc Rb, bcc Ba, fcc Pb and rhombohedral Sb.", "Our list of phases has no other structure of this formula, so none was compared.", "Its two gaps alone don't show whether spin–orbit coupling has inverted the bands.", "Without spin–orbit coupling, the gap in r²SCAN+rVV10 of a compound of Pb, Bi or Po can be far wider than the real one, as it is in PbTe and Bi₂Te₃.", "With spin–orbit coupling a gap in r²SCAN+rVV10 is usually too narrow, unless the bands are inverted, so it needn't be nearer the real one than the gap without."], "caution": "Some of these results are doubtful; see the notes after them.", "structure": {"cell": {"a": 4.864, "b": 10.181, "c": 9.743}, "sites": [["Rb", "2a", 0, 0.1922, 0], ["Rb", "2b", 0.5, 0.0847, 0.3184], ["Ba", "2a", 0, 0.439, 0.4212], ["Pb", "2b", 0.5, 0.2934, 0.7351], ["Sb", "2a", 0, 0.1507, 0.6006], ["Sb", "2b", 0.5, 0.4271, 0.1436]], "relaxed_in": "r²SCAN+rVV10", "before_relaxation": {"source": "a calculated one from the Alexandria database", "space_group": "Pmc2_1", "cell": {"a": 5.013, "b": 10.418, "c": 9.69}, "sites": [["Rb", "2a", 0, 0.1884, 0], ["Rb", "2b", 0.5, 0.0859, 0.3207], ["Ba", "2a", 0, 0.4363, 0.4122], ["Pb", "2b", 0.5, 0.2998, 0.7307], ["Sb", "2a", 0, 0.1549, 0.6003], ["Sb", "2b", 0.5, 0.4244, 0.1282]]}}, "values": {"formation_energy_eV_per_atom": -0.734, "energy_above_hull_meV_per_atom": 0, "cohesive_energy_eV_per_atom": 2.83, "band_gap_eV": 0.41, "gap_is_direct": false, "least_direct_gap_eV": 0.55, "density_g_per_cm3": 5.22, "volume_Å3_per_atom": 40.21, "magnetic_order": "none", "formation_energy_with_spin_orbit_eV_per_atom": -0.733, "band_gap_with_spin_orbit_eV": 0.14, "least_direct_gap_with_spin_orbit_eV": 0.34, "dimensions_of_bonding": 3, "is_polar": true, "nearest_neighbours_Å": {"Pb–Sb": 2.98, "Ba–Sb": 3.42, "Rb–Sb": 3.63}, "neighbours": {"Rb1": "4 Sb (1 at 3.63, 2 at 3.69 and 1 at 3.91 Å), 2 Pb at 3.69 Å, 1 Ba at 3.83 Å and 4 Rb (2 at 4.09 and 2 at 4.12 Å)", "Rb2": "5 Sb (2 at 3.73, 1 at 3.88 and 2 at 4.02 Å), 1 Pb at 3.93 Å, 4 Rb (2 at 4.09 and 2 at 4.12 Å) and 2 Ba at 4.46 Å [1 more Pb at 4.58 Å]", "Ba": "5 Sb (1 at 3.42, 2 at 3.53 and 2 at 3.64 Å), 3 Rb (1 at 3.83 and 2 at 4.46 Å) and 4 Pb (2 at 4.08 and 2 at 4.18 Å)", "Pb": "3 Sb (1 at 2.98 and 2 at 3.12 Å), 3 Rb (2 at 3.69 and 1 at 3.93 Å) and 4 Ba (2 at 4.08 and 2 at 4.18 Å) [1 more Rb at 4.58 Å]", "Sb1": "2 Pb at 3.12 Å, 1 Ba at 3.42 Å and 6 Rb at 3.63 to 4.02 Å", "Sb2": "1 Pb at 2.98 Å, 4 Ba (2 at 3.53 and 2 at 3.64 Å) and 3 Rb (2 at 3.69 and 1 at 3.88 Å)"}, "lowest_mixture_of_other_formulas": [{"formula": "RbSb", "space_group": "P2_1/c", "share_of_atoms": 0.333, "formation_energy_eV_per_atom": -0.569, "structure_is_from": "the Materials Project"}, {"formula": "Ba5Sb4", "space_group": "Cmce", "share_of_atoms": 0.3, "formation_energy_eV_per_atom": -1.316, "structure_is_from": "the Materials Project"}, {"formula": "RbPb", "space_group": "I4_1/acd", "share_of_atoms": 0.267, "formation_energy_eV_per_atom": -0.35, "structure_is_from": "the Materials Project"}, {"formula": "RbPbSb", "space_group": "P6_3mc", "share_of_atoms": 0.1, "formation_energy_eV_per_atom": -0.413, "structure_is_from": "our own calculations"}], "energy_above_that_mixture_meV_per_atom": -15}, "notes_on_the_results": {"notes": ["With a gap as narrow as this crystal's, r²SCAN+rVV10 can put the wrong valley lowest, as it does in Ge.", "The relaxed crystal is itself among the listed phases, one from Alexandria.", "No moments survive from a start with parallel spins.", "The band gap is indirect, from a point near k = (0.14, 0.5, 0) to a point near k = (0, 0.19, 0). At their nearest, the two edges' k-points lie 0.26 Å⁻¹ apart. The least direct gap lies at a point near k = (0, 0.21, 0). Here k is in the reciprocal axes of the conventional cell."], "on_the_method": {"known_error": "On compounds with a large volume per atom in our tests, it missed measured formation enthalpies by 0.06 eV per atom and volumes by 1.7% on average. Its competing phases and elements may have used any of our builds. Put on one zero, their energies agreed within 0.13 meV per atom in nine of ten, but about one magnetic run in fifty ended in another state."}}, "run_times": {"relaxation_and_ground_state": ["The learned potential PET-MAD, first guess at the structure, which DFT may not use (12 atoms): 11 s on 4 vCPUs (AMD EPYC).", "r²SCAN+rVV10 single point, 2 runs (12 atoms, 24 k-points): 29 s and 45 s (spin-polarised) on 4 vCPUs (Intel Xeon).", "r²SCAN+rVV10 relaxation, 2 runs (12 atoms): 18 s (84 k-points, 2 steps) and 21 s (40 k-points, 8 steps) on 16 vCPUs (Intel Xeon).", "r²SCAN+rVV10 single point with band energies, 3 runs (12 atoms, 60 k-points): from 22 s (bands at 37 k-points) to 44 s (bands at 92 k-points) on 16 vCPUs (Intel Xeon), summing to 94 s.", "r²SCAN+rVV10 single point with band energies (12 atoms, 60 k-points, bands at 6 k-points): 56 s on 4 vCPUs (Intel Xeon).", "r²SCAN+rVV10+SOC single point with band energies, 2 runs (12 atoms, 24 k-points): 33 s (with a search for the band edges over many further k-points) and 51 s (bands at 16 k-points) on 16 vCPUs (Intel Xeon).", "Together these used 67 vCPU-minutes."]}}